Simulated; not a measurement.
{"formula": "Ba2Ge3", "space_group": "Cmcm", "property": "plasma frequency and Fermi velocity", "method": {"name": "r²SCAN", "program": "The DFT code and BoltzTraP2 26.3.1", "known_error": "In our tests on 28 metals, its plasma frequencies missed the measured ones by 13% in the median and were mostly too high, most of all in the magnets Fe and FeSn, at 1.7 and 2.6 times the measured."}, "notes": ["BoltzTraP2 interpolated the bands from 345 irreducible k-points. The sums over the Fermi surface are at 300 K, without spin–orbit coupling. The plasma frequency is Drude's, unscreened. All electrons are taken to have one mean free path λ, which isn't calculated. Correlations that make electrons heavier are left out."], "caution": "The crystal's structure or ground state is in some doubt; see the notes after the results.", "structure": {"cell": {"a": 5.026, "b": 27.393, "c": 4.366}, "sites": [["Ba", "4c", 0, 0.0707, 0.25], ["Ba", "4c", 0, 0.7995, 0.25], ["Ge", "4c", 0, 0.3831, 0.25], ["Ge", "4c", 0, 0.4771, 0.25], ["Ge", "4c", 0, 0.6694, 0.25]], "relaxed_in": "r²SCAN", "starting_structure": "a calculated one from the Alexandria database"}, "values": {"plasma_frequency_eV": 3.16, "rms_fermi_velocity_1e5_m_per_s": 4.44, "resistivity_times_mean_free_path_1e-16_ohm_m2": 24.2, "lowest_plasma_frequency_eV": 1.23, "highest_plasma_frequency_eV": 4.76, "resistivity_times_mean_free_path_along_best_axis_1e-16_ohm_m2": 11.1, "resistivity_times_mean_free_path_along_worst_axis_1e-16_ohm_m2": 145}, "ground_state": {"method": "r²SCAN", "program": "dft", "energy_above_hull_meV_per_atom": 64, "magnetic_order": "none"}, "notes_on_the_results": {"notes": ["The plasma frequency is 4.76 eV along c, 2.41 along a and 1.23 along b, with a root mean square of 3.16. On their own k-mesh, these sums have 0.58 states per eV and atom at the Fermi level.", "The resistivity times λ is 11.1 × 10⁻¹⁶ Ω m² along c, 37.3 along a and 145 along b, with a harmonic mean of 24.2.", "The remaining notes are on the crystal's structure and ground state.", "Learned potentials relaxed some other structures of this formula and put them higher, and DFT didn't calculate them, so one may still be lower."]}, "run_times": {"this_property": ["r²SCAN single point with band energies, 5 runs (10 atoms, 168 k-points): from 9 s (bands at 60 k-points) to 28 s (bands at 320 k-points) on 16 vCPUs (AMD EPYC), summing to 97 s.", "BoltzTraP2, band interpolation and Boltzmann transport, 3 runs (10 atoms, 5 bands): from 3 s (60 irreducible k-points) to 4 s (345 irreducible k-points) on 4 vCPUs (AMD EPYC), summing to 10 s.", "Together these used 27 vCPU-minutes."]}}